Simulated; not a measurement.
{"fragment": "SiCl3F", "formula": "SiCl3F", "face": "C49-TiSi₂(021)", "about": "Part of a network of reactions for the thermal atomic layer deposition of TiSi2 on itself. The slab was cut from the crystal at rev-vdW-DF2's lattice (a = 3.537, b = 13.585, c = 3.572 Å), and is 8.6 Å thick, with its lowest 56% of atoms held and Si outermost. In rev-vdW-DF2 it had the lowest surface energy, by only 0.1%, of 34 endings of 9 low-index faces that aren't polar, each in its smallest cell, at chemical potentials midway between those of the film's equilibria with its two neighbouring solids. In rev-vdW-DF2's tests of this slab with Cl, CO and an adatom, a finer k-mesh than the energies' moved an energy of adsorption by up to 0.010 eV (0.7%), a wider cell (where the site was the same) by 0.01 eV (0.8%), and more held layers by 0.04 eV (3.3%), where the percentages are of those energies' mean size. By rev-vdW-DF2's static energies this ending would take up more Si even at the film's Si-poor limit, so a lone fragment here binds to a face that would probably be partly covered. The solid TiSi2 of a cycle's reactions is the usual form, against which this one's static energy is -0.015 eV an atom in rev-vdW-DF2. The film is taken to be this form of the crystal, though it may grow in another, or be amorphous.", "method": "Plane-wave PAW DFT. rev-vdW-DF2 made the structures and vibrations, from starts that learned potentials proposed, and r²SCAN+rVV10, optB88-vdW and RPBE are single points on those structures. optB88-vdW is close kin to rev-vdW-DF2, so their agreement shows little, and RPBE has no dispersion, so it binds large fragments too weakly. A star marks what is adsorbed. Each fragment is alone in its cell on a clean face, where a film that grows is crowded and rough. Energies are electronic, with no zero-point energy unless they say so. The slab is Ti30Si60, with its lowest 50 atoms held, in a cell of 1.36 nm² by 27.5 Å, with a dipole correction. Its k-mesh is 2×2 shifted for structures and 3×3 for energies, which are extrapolated from a Gaussian smearing of 0.2 eV. Each energy had a search for lower electronic states. rev-vdW-DF2's also tested for a magnet, and the other methods have spin only where it found one. Free molecules and solids were relaxed in rev-vdW-DF2 too, in cells and meshes of their own, and each method has one cutoff for them and the slab. Atoms count as bonded within 1.22 times the sum of their covalent radii plus 0.1 Å, and hollows of different stacking aren't told apart. Wavenumbers are with the slab held still, so by the reduced mass the stretch of a bond to one of its atoms is too low, by up to about half where that atom is much the lighter.", "search": "The learned potential PET-MAD relaxed 112 starts, which were made by bringing the free molecule down onto the face, so a form that lies behind a barrier isn't among them. It then tried 96 changes to the lowest. Another learned potential relaxed 144 more starts. DFT relaxed 5 of the proposed structures.", "known_errors": ["Against 9 binding energies of H, O and small molecules on Ru, Rh and Ir, derived from measurements, the mean absolute error was 0.33 eV (29% of the mean size) in rev-vdW-DF2, 0.49 (43%) in r²SCAN+rVV10, 0.33 (29%) in optB88-vdW and 0.29 (25%) in RPBE. In rev-vdW-DF2, all of them were too strong. RPBE's error is mostly that of NH₃ and two alkanes, which it binds too weakly or not at all. In rev-vdW-DF2, 7 differences between them of over 0.2 eV (0.61 on average) were 25% off, and 100% had the right sign. So rev-vdW-DF2 missed our pass mark (0.2 eV and 25%, with differences under 50% off and 85% right in sign). Trends between faces are barely tested. No measured case had a halogen, a precursor or a large ligand, or was on Mo or a compound.", "A random 75 early fragments were searched again, about three times as hard and from another seed. In rev-vdW-DF2 that found a state over 0.1 eV lower (3% of a mean formation energy) in 6 of them, by at most 0.8 eV. The larger ones among them had had about 50 to 65 starts on PET-MAD, where later ones have 112."], "adsorption_energy_eV": {"reaction": "SiCl3F(g) → SiCl3F*", "rev-vdW-DF2": -0.34, "r²SCAN+rVV10": -0.35, "optB88-vdW": -0.44, "RPBE": 0.18, "range": "0.62 eV, 189% of their mean size (0.10 eV without RPBE)", "signs": "differ, but only by RPBE's"}, "formation_energy_eV": {"reaction": "HF(g) + SiH4(g) + 3 HCl(g) → SiCl3F* + 4 H2(g)", "rev-vdW-DF2": -3.98, "r²SCAN+rVV10": -4.21, "optB88-vdW": -4.21, "RPBE": -3.03, "range": "1.18 eV, 31% of their mean size (0.23 eV without RPBE)", "signs": "agree"}, "desorption": {"about": "Whole, by detailed balance with an ideal gas, assuming that every collision sticks with no barrier, on 15 sites a nm². It may react sooner. The adsorbate's atoms vibrate harmonically on a rigid slab, with imaginary modes and those under 50 cm⁻¹ raised to that, which understates the entropy of what is loosely bound.", "°C": [200, 300, 400], "rev-vdW-DF2_zero_point_change_on_adsorbing_eV": 0.02, "free_energy_of_adsorption_at_10_Pa_eV": {"rev-vdW-DF2": [0.87, 1.11, 1.34], "r²SCAN+rVV10": [0.86, 1.1, 1.33], "optB88-vdW": [0.76, 1.0, 1.23]}, "log10_rate_constant_per_s": {"rev-vdW-DF2": [13.1, 13.5, 13.8], "r²SCAN+rVV10": [13.0, 13.4, 13.7], "optB88-vdW": [12.0, 12.6, 13.0], "range": [1.1, 0.9, 0.8]}, "unbound_at_this_structure_or_too_weakly_bound_for_a_rate_in": ["RPBE"]}, "in_rev-vdW-DF2": {"bonded": "no bond to the slab", "bonds_to_the_slab_Å": "none, and the nearest contact is 3.84 Å", "own_bonds_Å": {"F1–Si2": 1.59, "Si2–Cl3": 2.03, "Si2–Cl4": 2.03, "Si2–Cl5": 2.03}, "bader_charge_e": -0.05, "bader_charges_e": {"F1": -0.84, "Si2": 3.0, "Cl3": -0.73, "Cl4": -0.74, "Cl5": -0.74}, "work_function_eV": {"clean": 4.95, "with_it": 5.06}, "largest_move_of_a_slab_atom_Å": 0.02, "wavenumbers_cm-1": "5 6 12 31 34 36 153 153 216 262 262 435 594 602 898", "poses_and_their_eV_above_it_on_the_structures_mesh": [["no bond to the slab", 0.0], ["no bond to the slab", 0.04], ["no bond to the slab", 0.05]], "structure_Å": "F1 0.00 0.00 5.40; Si2 0.06 0.00 3.82; Cl3 1.43 -1.37 3.23; Cl4 -1.79 -0.50 3.12; Cl5 0.58 1.86 3.20"}, "run_times": ["a search for a fragment's poses with the learned potential PET-MAD (95 atoms): 683 s on 16 vCPUs (AMD EPYC).", "relaxations with a learned potential, and not DFT (95 atoms): 15 s on one shared H100.", "rev-vdW-DF2 relaxation of a slab, 6 runs (90 to 95 atoms): 52 to 580 s each on 16 vCPUs (AMD EPYC, Intel Xeon).", "rev-vdW-DF2 single point on a slab, with a search for lower electronic states, 3 runs (90 to 95 atoms): 22 to 405 s each on 16 vCPUs (AMD EPYC).", "r²SCAN+rVV10 single point on a slab, with a search for lower electronic states, 2 runs (90 to 95 atoms): 124 to 178 s each on 16 vCPUs (AMD EPYC).", "optB88-vdW single point on a slab, with a search for lower electronic states, 2 runs (90 to 95 atoms): 49 to 68 s each on 16 vCPUs (AMD EPYC, Intel Xeon).", "RPBE single point on a slab, with a search for lower electronic states, 2 runs (90 to 95 atoms): 38 to 63 s each on 16 vCPUs (AMD EPYC).", "rev-vdW-DF2 force constants of an adsorbate by finite differences in the DFT code (95 atoms): 478 s on 16 vCPUs (AMD EPYC)."]}